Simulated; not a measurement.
{"formula": "Li4MnU3Se8", "space_group": "R-3m", "property": "magnetic ground state among collinear orders", "method": {"name": "r²SCAN", "program": "dft", "known_error": "On compounds of Ce, Yb and the actinides in our tests, it told rightly whether a magnet has a net moment or is an antiferromagnet in 29 of 41, and gave moments to 30 of 43 that have no magnetic order. Its competing phases and elements may have used any of our builds. Put on one zero, their energies agreed within 0.13 meV per atom in nine of ten, but about one magnetic run in fifty ended in another state."}, "notes": ["The moments are spins alone, and a site's is that within a sphere whose radius is about 0.4 of its atom's shortest bond.", "A label such as Se1 counts that element's sites, in the structure's order.", "The values with spin–orbit coupling rest on a further run, with no atom moved and the spins started along c. All the others leave it out. A small change in an actinide's spin doesn't show that the coupling matters little.", "The polarisation is averaged over about 0.1 eV.", "A partly filled 5f shell has several states in r²SCAN, and a calculation can end in one that is up to 0.1 eV per atom above the lowest, with another gap and another ranking of the magnetic orders.", "The moments on uranium are the spins alone, without the orbital moment, which opposes the spin and is usually as large or larger. The real moments on uranium, and their order, may be quite different, or they may vanish.", "Without a U, r²SCAN can turn an insulating sulfide or selenide with moments into a metal, as r²SCAN did GaV₄S₈ in our tests, though most such metals had no gap in HSE06 either.", "r²SCAN can give a metal moments that are too large, or that the real one lacks, and can choose the wrong order."], "caution": "Some of these results are doubtful; see the notes after them.", "values": {"magnetic_order": "ferrimagnetic", "kind_of_order_is_decided_in_this_method": false, "net_moment_μB_per_formula_unit": 3.0, "magnetisation_T": 0.094, "site_moments_μB": {"Mn": -4.48, "U": 2.41, "Se1": -0.06, "Se2": -0.06}, "spin_polarisation_at_fermi_level_percent": 100, "whole_band_gap_of_the_insulating_spin_eV": 1.87, "with_spin_orbit": {"sizes_of_spin_moments_μB": {"Mn": 4.48, "U": 2.28}, "net_spin_moment_μB_per_formula_unit": 2.68}, "without_it_on_the_same_k_points": {"sizes_of_spin_moments_μB": {"Mn": 4.48, "U": 2.41}, "net_spin_moment_μB_per_formula_unit": 3.0}, "list_of_orders": [{"order": "the ground state's order (spins opposed in all of the Mn–U pairs at 4.07 Å and all at 6.94 Å)", "energy_meV_per_magnetic_atom": -11.0}, {"order": "spins opposed in all of the Mn–U pairs at 4.07 Å and none at 6.94 Å", "energy_meV_per_magnetic_atom": -9.6}, {"order": "parallel spins", "energy_meV_per_magnetic_atom": 0}, {"order": "spins opposed in none of the Mn–U pairs at 4.07 Å and all at 6.94 Å", "energy_meV_per_magnetic_atom": 32}]}, "structure": {"cell": {"a": 8.138, "c": 19.512}, "sites": [["Li", "3a", 0, 0, 0], ["Li", "9e", 0.5, 0, 0], ["Mn", "3b", 0, 0, 0.5], ["U", "9d", 0.5, 0, 0.5], ["Se", "6c", 0, 0, 0.2532], ["Se", "18h", 0.1617, 0.8383, 0.5834]], "relaxed_in": "r²SCAN", "starting_structure": "a calculated one from the Alexandria database"}, "ground_state": {"method": "r²SCAN", "program": "dft", "energy_above_hull_meV_per_atom": 8}, "notes_on_the_results": {"notes": ["By their coarse meshes of k-points, the list's energies can be several meV off.", "The magnetic order is undecided, since the lowest states are too close to rank with confidence. One of them has opposed spins and no net moment, and the values are for another. Spins are opposed in all of the Mn–U pairs at 4.07 Å and in none of the U–U pairs at 4.07 Å.", "This is the lowest state found from six collinear starts. The list's distances and energies, per Mn or U atom, are from rougher runs with fewer k-points, on the structure relaxed from parallel spins. With the two compared states relaxed and with the full k-points, this state lies 10.4 meV per Mn or U atom below parallel spins. The list leaves out further states, from +44 up.", "The Mn ions lie on a symmetry axis and, by a rough count from the net moment, may have their d level partly filled, and no run started from a Jahn–Teller distortion that alternates from ion to ion. So r²SCAN could have missed a gap that needs such a distortion, or an order of the orbitals or charges.", "It is a half-metal, with its gap in the minority spin. r²SCAN puts the filled 5f levels of uranium too high and the empty ones too low, which can close a gap, and then makes its magnetic order and spin polarisation unreliable."]}}